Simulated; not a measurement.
{"formula": "Sr2Ni2Sn2N", "space_group": "C2/m", "property": "orbital make-up of the electronic states", "method": {"name": "r²SCAN, with Löwdin's projections of the states", "program": "our DFT code", "known_error": "In our tests on 61 crystals, our DFT code and VASP agreed within 0.05 eV on a centre and 1 point on a share nine times in ten, but another choice of orbitals often changes a share by 10 to 60% of itself, and typically moves a centre by 0.1 eV, or by 0.3 for an early metal's d and 0.7 for a metal's p."}, "notes": ["Our DFT code projects the states on free atoms' orbitals, made orthogonal by Löwdin's method, and our own script averages over energy, so counts and shares are approximate.", "A shell's centre is the mean energy of the middle 80% of its filled states, over all its element's atoms, and its marks are the means around their 10% and 90% points. Its count includes its share of the bonds, so a formally empty shell has one too.", "What a shell has below the lowest energy that is counted, as in the 2s bands of N, O and F, is left out, so its count can be short.", "Energies are from the Fermi level, and states are counted down to −12 eV, or −17 for Sn 5s. A shell may have gaps between its marks, so its centre is a mean and needn't be a level. Weight in a distant band can pull a mark far out, and the centre too.", "Densities of states are of both spins, and are converged to about 5%, except beside narrow peaks and in dips. Those at the Fermi level are averaged over about 0.1 eV, so beside a steep edge they take in its tail.", "The rest of the states lies in shells that aren't named, such as most elements' outer s, or in no orbital, as between the atoms. Most metals' empty p shells aren't projected on, so their neighbours' counts and shares take in part of that weight.", "The empty d shell of Sr is projected on for the shares, and not for the counts.", "The d shell of Sr is wide enough to take in part of the neighbours' states, so its weight at the Fermi level can be too high.", "These states are calculated without spin–orbit coupling, which would split Sn 5p."], "values": {"filled_shells": {"Ni 3d": {"electrons_per_atom": 8.8, "centre_eV": -2.27, "lower_mark_eV": -4.4, "upper_mark_eV": -1.1}, "Sn 5s": {"electrons_per_atom": 1.6, "centre_eV": -7.51, "lower_mark_eV": -9.3, "upper_mark_eV": -3.5}, "Sn 5p": {"electrons_per_atom": 3.2, "centre_eV": -2.57, "lower_mark_eV": -5.0, "upper_mark_eV": -0.6}, "N 2p": {"electrons_per_atom": 4.4, "centre_eV": -4.45, "lower_mark_eV": -6.0, "upper_mark_eV": -1.1}}, "states_at_the_fermi_level_per_eV_per_atom": 0.46, "mean_states_per_eV_per_atom_in_ranges_from_the_fermi_level": {"−1.5 to 0 eV": 0.56, "−0.3 to 0 eV": 0.43, "0 to 0.3 eV": 0.52, "0 to 1.5 eV": 0.45}, "shares_at_the_fermi_level_percent": {"Ni 3d": 34, "Sn 5p": 27, "Sr 4d": 19, "N 2p": 11, "Sn 5s": 3, "the rest": 6}, "states_at_the_fermi_level_per_eV_per_atom_of_its_element": {"Sr 4d": 0.31, "Ni 3d": 0.55, "Sn 5s": 0.042, "Sn 5p": 0.44, "N 2p": 0.36}}, "structure": {"cell": {"a": 11.641, "b": 4.153, "c": 7.546, "beta": 123.87}, "sites": [["Sr", "4i", 0.4399, 0, 0.1731], ["Ni", "4i", 0.1666, 0, 0.231], ["Sn", "4i", 0.1852, 0, 0.5928], ["N", "2a", 0, 0, 0]], "relaxed_in": "r²SCAN", "starting_structure": "a calculated one from the Alexandria database"}, "ground_state": {"method": "r²SCAN", "program": "our DFT code", "energy_above_hull_meV_per_atom": 8, "magnetic_order": "none"}, "notes_on_the_results": {"notes": ["Within 1.5 eV of the Fermi level the density of states, per eV and atom and averaged over about 0.1 eV, is highest (0.91) at the lower end of that range. Within 1.5 eV of the Fermi level it is lowest (0.37) at +1.20 eV."]}, "run_times": {"this_property": ["Our DFT code, r²SCAN single point with density of states, 2 runs (7 atoms, 10×10×10 k-mesh, 18×18×18 k-mesh for the density of states): 72 to 76 s each on 16 vCPUs (AMD EPYC).", "Of these, the runs added for the analysis of the shells (methods run: r²SCAN) used 19 vCPU-minutes.", "Of these, the runs added for the analysis of the Fermi level (methods run: r²SCAN) used 20 vCPU-minutes.", "A calculation may also rest on runs that weren't added for it."]}}